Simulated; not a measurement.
{"material": "amorphous Ge₀.₆Al₀.₄O₁.₈ on Si", "family": "amorphous insulators on silicon, germanium and other cubic channels", "design": {"channel": "Si", "host": "Ge", "guest": "Al", "share": 0.4, "nitrogen": 0}, "what": "one periodic stack of amorphous Ge₀.₆Al₀.₄O₁.₈ and Si(001), with two interfaces", "formula": "Al18Ge27O97Si88", "method": "A stack is periodic, with two abrupt interfaces on Si(001), and has no native oxide, interlayer, hydrogen or fixed charge. The insulator has just enough extra anions to take the electrons of the faces' cut bonds. The insulator was melted and quenched between the faces by the learned potential PET-MAD, with every mass set to 25 u, under restraints that keep the channel whole, its back bonds free of anions, the anions apart and the film unpolarised. Then r²SCAN relaxed it for up to about eight steps at one k-point, with the channel's inner planes held, and lined up the two sides by the potentials at their atoms. The insulator's edges are medians over 6 cells of the glass alone, which PET-MAD quenched and r²SCAN relaxed. They are from PBE0 with 1/ε∞ of exact exchange, in one snapshot of PET-MAD's zero-point and 300 K vibrations. The channel's edges are HSE06's at r²SCAN's lattice, with the valence edge raised as spin–orbit coupling raises r²SCAN's. The code is our DFT code, but for the channel's lattice and spin–orbit shift and the glass's ε∞, which are VASP's.", "check_against_measurements": {"summary": "This method failed its check, against internal photoemission from one group on 12 channels and photoemission from seven groups on silicon. Between channels, a change in the insulator's conduction edge over the channel's valence edge was 0.68 eV off (root mean square), where 0.5 was allowed and predicting no change gives 0.70. A change of insulator was 0.69 eV off for electrons, against 0.64, and 0.87 for holes, against 0.92. Without silica, both were about twice as far off as predicting no change. Against internal photoemission, the conduction edges of insulators other than silica lay 0.5 eV too low on silicon, on average, and 0.5 eV too high on germanium. Barriers for holes were 0.7 eV too high on average, and Al₂O₃'s and HfO₂'s on silicon 0.9 to 2.3 eV too high. Nine of the alloy channels weren't compared, SiGe among them. The channel's gap, which the barrier for electrons subtracts, is unchecked, as are the density, the permittivity and the bonds.", "properties": {}}, "caveats": ["The potential feels no long-range field, and it sets where the ions near the interface end up, and so the interface's dipole. Melting eight pairs again in r²SCAN moved their mean barriers by up to 0.7 eV, and the standard errors leave that out.", "A stack has a gap if r²SCAN gives it over 0.3 eV at its one k-point. The others are averaged in, and the mean is unsound if they are the majority.", "By our own rule, a cell is partly crystallised if its cations' strongest Bragg peak is over half a perfect crystal's. Glassy ones have 0.15 to 0.4 of it, and some lie between.", "The hybrid's gaps of these glasses can miss those of real films by about 2 eV either way. Silica's is 9.9 eV against a measured 8.9 (Afanas'ev and Stesmans, 2000)."], "this_stack": {"electron_barrier_ev": null, "hole_barrier_ev": null, "r2scan_gap_at_one_k_point_ev": 0.076}, "mean_of_all_stacks": {"electron_barrier_ev": null, "hole_barrier_ev": null, "percent_with_a_gap": 10.0}, "partly_crystallised": false, "strongest_bragg_peak_of_the_cations": 0.248, "mean_atom_of_the_channel_faces": {"bonds_to_insulator_anions": 2.0, "bonds_to_insulator_cations": 0.0, "bonds_along_the_face": 0.0, "share_with_under_four_bonds": 0.0}, "largest_force_left_ev_angstrom": 0.521, "quench_ps": 14.1, "structure_from_learned_potential": {"lattice_angstrom": [[10.88, 0.0, 0.0], [0.0, 10.88, 0.0], [0.0, 0.0, 32.95]], "sites_fractional": [["Si", 0.0283, 0.0183, 0.4113], ["Si", 0.2355, 0.2269, 0.4087], ["Si", 0.0012, 0.5205, 0.4182], ["Si", 0.2133, 0.7271, 0.4164], ["Si", 0.5116, 0.0254, 0.4142], ["Si", 0.7185, 0.235, 0.4181], ["Si", 0.5139, 0.5274, 0.416], ["Si", 0.7334, 0.729, 0.4154], ["Si", 0.1151, 0.3766, 0.374], ["Si", 0.376, 0.1217, 0.3672], ["Si", 0.1254, 0.8724, 0.3693], ["Si", 0.3656, 0.6266, 0.3741], ["Si", 0.6178, 0.376, 0.3734], ["Si", 0.8716, 0.1294, 0.3755], ["Si", 0.6251, 0.8778, 0.3746], ["Si", 0.8738, 0.6264, 0.3711], ["Si", 0.9951, 0.2505, 0.3316], ["Si", 0.2504, 0.9957, 0.3287], ["Si", 0.9978, 0.7493, 0.3297], ["Si", 0.2465, 0.4975, 0.332], ["Si", 0.5003, 0.2524, 0.3296], ["Si", 0.7511, 0.0007, 0.3324], ["Si", 0.4972, 0.7515, 0.3326], ["Si", 0.748, 0.4976, 0.3314], ["Si", 0.125, 0.125, 0.2889], ["Si", 0.375, 0.375, 0.2889], ["Si", 0.125, 0.625, 0.2889], ["Si", 0.375, 0.875, 0.2889], ["Si", 0.625, 0.125, 0.2889], ["Si", 0.875, 0.375, 0.2889], ["Si", 0.625, 0.625, 0.2889], ["Si", 0.875, 0.875, 0.2889], ["Si", 0.0, 0.0, 0.2476], ["Si", 0.25, 0.25, 0.2476], ["Si", 0.0, 0.5, 0.2476], ["Si", 0.25, 0.75, 0.2476], ["Si", 0.5, 0.0, 0.2476], ["Si", 0.75, 0.25, 0.2476], ["Si", 0.5, 0.5, 0.2476], ["Si", 0.75, 0.75, 0.2476], ["Si", 0.125, 0.375, 0.2064], ["Si", 0.375, 0.125, 0.2064], ["Si", 0.125, 0.875, 0.2064], ["Si", 0.375, 0.625, 0.2064], ["Si", 0.625, 0.375, 0.2064], ["Si", 0.875, 0.125, 0.2064], ["Si", 0.625, 0.875, 0.2064], ["Si", 0.875, 0.625, 0.2064], ["Si", 0.0, 0.25, 0.1651], ["Si", 0.25, 0.0, 0.1651], ["Si", 0.0, 0.75, 0.1651], ["Si", 0.25, 0.5, 0.1651], ["Si", 0.5, 0.25, 0.1651], ["Si", 0.75, 0.0, 0.1651], ["Si", 0.5, 0.75, 0.1651], ["Si", 0.75, 0.5, 0.1651], ["Si", 0.125, 0.125, 0.1238], ["Si", 0.375, 0.375, 0.1238], ["Si", 0.125, 0.625, 0.1238], ["Si", 0.375, 0.875, 0.1238], ["Si", 0.625, 0.125, 0.1238], ["Si", 0.875, 0.375, 0.1238], ["Si", 0.625, 0.625, 0.1238], ["Si", 0.875, 0.875, 0.1238], ["Si", 0.004, 0.001, 0.0819], ["Si", 0.2493, 0.2499, 0.0811], ["Si", 0.0016, 0.5051, 0.0817], ["Si", 0.2489, 0.7504, 0.0814], ["Si", 0.4973, 0.0036, 0.0813], ["Si", 0.7476, 0.2516, 0.0835], ["Si", 0.4997, 0.502, 0.0825], ["Si", 0.7471, 0.7534, 0.0828], ["Si", 0.1331, 0.3854, 0.0401], ["Si", 0.3702, 0.1238, 0.038], ["Si", 0.1306, 0.8793, 0.0389], ["Si", 0.3807, 0.6306, 0.0406], ["Si", 0.6222, 0.3736, 0.0422], ["Si", 0.8791, 0.1338, 0.0436], ["Si", 0.6253, 0.8792, 0.041], ["Si", 0.877, 0.6362, 0.0418], ["Si", 0.9779, 0.2866, 0.003], ["Si", 0.2692, 0.9791, 0.9914], ["Si", 0.9789, 0.7834, 0.9982], ["Si", 0.2835, 0.4868, 0.9973], ["Si", 0.4817, 0.268, 0.9983], ["Si", 0.7707, 0.9933, 0.003], ["Si", 0.4841, 0.7741, 0.9976], ["Si", 0.7631, 0.4914, 0.0045], ["O", 0.3011, 0.1202, 0.5084], ["Ge", 0.8861, 0.986, 0.697], ["Ge", 0.0346, 0.2524, 0.5223], ["Ge", 0.648, 0.6377, 0.7771], ["O", 0.3802, 0.7631, 0.6916], ["O", 0.0115, 0.2576, 0.9567], ["O", 0.3194, 0.3049, 0.8264], ["O", 0.6695, 0.2442, 0.7472], ["Al", 0.9282, 0.2336, 0.8269], ["Al", 0.8247, 0.4049, 0.492], ["O", 0.9234, 0.4776, 0.4559], ["O", 0.4431, 0.3265, 0.5177], ["O", 0.831, 0.6123, 0.6707], ["O", 0.5651, 0.5837, 0.6661], ["O", 0.9473, 0.6993, 0.8702], ["Al", 0.4304, 0.9425, 0.5946], ["O", 0.0033, 0.4669, 0.7235], ["O", 0.6651, 0.7339, 0.5405], ["O", 0.1736, 0.1098, 0.8671], ["O", 0.1301, 0.936, 0.5185], ["O", 0.326, 0.6113, 0.6213], ["O", 0.7599, 0.2937, 0.9317], ["O", 0.4688, 0.7787, 0.6063], ["O", 0.8356, 0.1399, 0.6816], ["O", 0.7679, 0.6846, 0.8077], ["O", 0.1622, 0.3368, 0.5075], ["Ge", 0.287, 0.2714, 0.7759], ["O", 0.0917, 0.2175, 0.6958], ["O", 0.6286, 0.0934, 0.8861], ["Al", 0.6614, 0.6616, 0.9311], ["O", 0.0052, 0.0246, 0.6498], ["O", 0.8842, 0.8986, 0.9961], ["Al", 0.453, 0.6846, 0.6532], ["O", 0.7402, 0.9771, 0.8132], ["Ge", 0.5307, 0.1481, 0.7567], ["O", 0.2, 0.4299, 0.6625], ["Al", 0.6346, 0.8888, 0.7253], ["O", 0.6465, 0.6042, 0.8835], ["O", 0.7436, 0.3789, 0.6707], ["O", 0.7188, 0.0542, 0.9638], ["O", 0.97, 0.8582, 0.8081], ["O", 0.8801, 0.5975, 0.5444], ["O", 0.6128, 0.7395, 0.7394], ["O", 0.7521, 0.2994, 0.4593], ["O", 0.5258, 0.0022, 0.7376], ["O", 0.7617, 0.2211, 0.8224], ["Ge", 0.4843, 0.9666, 0.5046], ["Ge", 0.9109, 0.7978, 0.9112], ["O", 0.3257, 0.7694, 0.5404], ["O", 0.9858, 0.9294, 0.4466], ["O", 0.9864, 0.1362, 0.4893], ["Ge", 0.1918, 0.2642, 0.8569], ["O", 0.9359, 0.9441, 0.8916], ["O", 0.8784, 0.3976, 0.9998], ["O", 0.625, 0.6266, 0.413], ["O", 0.7685, 0.7796, 0.9314], ["Al", 0.0327, 0.4303, 0.7801], ["O", 0.0935, 0.6845, 0.5194], ["Al", 0.8772, 0.9761, 0.7832], ["O", 0.1937, 0.846, 0.641], ["O", 0.1693, 0.8861, 0.8642], ["O", 0.1873, 0.3891, 0.7553], ["O", 0.0078, 0.5616, 0.8129], ["Ge", 0.9102, 0.3096, 0.9173], ["Ge", 0.7068, 0.5233, 0.6535], ["O", 0.688, 0.4783, 0.5151], ["Ge", 0.0224, 0.5579, 0.8678], ["Ge", 0.5506, 0.5285, 0.8513], ["Al", 0.742, 0.8331, 0.5059], ["Al", 0.1272, 0.3738, 0.7044], ["Al", 0.3087, 0.2775, 0.4967], ["O", 0.7768, 0.7522, 0.46], ["O", 0.0899, 0.1574, 0.5641], ["O", 0.9068, 0.3413, 0.5315], ["Al", 0.2016, 0.7919, 0.5077], ["O", 0.5309, 0.7197, 0.9561], ["O", 0.2192, 0.0133, 0.948], ["O", 0.5156, 0.6153, 0.808], ["O", 0.7087, 0.5467, 0.9647], ["O", 0.8708, 0.9015, 0.5241], ["O", 0.4076, 0.9815, 0.6507], ["Al", 0.9221, 0.7038, 0.7993], ["O", 0.6323, 0.9377, 0.4877], ["O", 0.4833, 0.5562, 0.5524], ["O", 0.3164, 0.2877, 0.4429], ["O", 0.3777, 0.8761, 0.9895], ["O", 0.9508, 0.6972, 0.747], ["O", 0.0845, 0.655, 0.6712], ["Al", 0.7091, 0.2428, 0.6926], ["Ge", 0.3973, 0.6702, 0.5722], ["Ge", 0.2991, 0.8937, 0.6788], ["O", 0.426, 0.4948, 0.8843], ["O", 0.2179, 0.3406, 0.9028], ["O", 0.9716, 0.0785, 0.8161], ["Ge", 0.2829, 0.9895, 0.8893], ["O", 0.9856, 0.7939, 0.5944], ["O", 0.4147, 0.2554, 0.7445], ["Ge", 0.035, 0.8608, 0.639], ["O", 0.5673, 0.0274, 0.5987], ["O", 0.1376, 0.1181, 0.4202], ["O", 0.4802, 0.5082, 0.4619], ["O", 0.5769, 0.172, 0.6757], ["Ge", 0.7188, 0.358, 0.789], ["O", 0.3803, 0.3756, 0.9905], ["O", 0.2875, 0.9964, 0.5833], ["O", 0.4281, 0.9873, 0.4519], ["O", 0.6137, 0.1305, 0.4245], ["O", 0.1795, 0.5796, 0.8735], ["O", 0.2548, 0.5425, 0.9529], ["O", 0.8896, 0.3487, 0.786], ["O", 0.1105, 0.6208, 0.4256], ["Ge", 0.9837, 0.1955, 0.6458], ["O", 0.926, 0.8374, 0.6783], ["Ge", 0.0342, 0.9594, 0.8487], ["O", 0.5267, 0.1353, 0.8095], ["Ge", 0.5683, 0.0324, 0.6515], ["O", 0.2264, 0.9761, 0.7146], ["Al", 0.6615, 0.1664, 0.9309], ["O", 0.7058, 0.522, 0.6006], ["O", 0.5292, 0.2161, 0.9567], ["O", 0.6962, 0.4907, 0.7579], ["Ge", 0.1726, 0.5642, 0.6368], ["Ge", 0.9558, 0.6167, 0.703], ["O", 0.0733, 0.3297, 0.8259], ["O", 0.6554, 0.9149, 0.6726], ["O", 0.0906, 0.5526, 0.5925], ["O", 0.2569, 0.7836, 0.4582], ["Al", 0.9788, 0.979, 0.498], ["Al", 0.5197, 0.4586, 0.5109], ["O", 0.948, 0.2153, 0.8786], ["Ge", 0.206, 0.0602, 0.545], ["Ge", 0.2789, 0.4897, 0.9024], ["Al", 0.1285, 0.0901, 0.7295], ["O", 0.9829, 0.0271, 0.7392], ["O", 0.948, 0.4635, 0.9023], ["O", 0.192, 0.1463, 0.7738], ["O", 0.6215, 0.3954, 0.8314], ["Ge", 0.0119, 0.6643, 0.5628], ["O", 0.0137, 0.7505, 0.9517], ["Ge", 0.6624, 0.0959, 0.8359], ["Ge", 0.7226, 0.5929, 0.5541], ["O", 0.7841, 0.942, 0.738]]}, "structure_after_r2scan": {"lattice_angstrom": [[10.88, 0.0, 0.0], [0.0, 10.88, 0.0], [0.0, 0.0, 32.95]], "sites_fractional": [["Si", 0.0281, 0.0117, 0.4121], ["Si", 0.2344, 0.2211, 0.408], ["Si", 0.0022, 0.5214, 0.4181], ["Si", 0.2173, 0.7255, 0.4166], ["Si", 0.5183, 0.0306, 0.4075], ["Si", 0.7256, 0.2327, 0.4189], ["Si", 0.5176, 0.5213, 0.4172], ["Si", 0.7195, 0.7399, 0.4171], ["Si", 0.1158, 0.3766, 0.3747], ["Si", 0.3745, 0.1264, 0.3642], ["Si", 0.1286, 0.8691, 0.3696], ["Si", 0.3691, 0.6231, 0.3748], ["Si", 0.6233, 0.3748, 0.3738], ["Si", 0.8737, 0.1259, 0.3752], ["Si", 0.6234, 0.8781, 0.3706], ["Si", 0.8698, 0.633, 0.374], ["Si", 0.9965, 0.2502, 0.3321], ["Si", 0.2495, 0.9945, 0.3285], ["Si", 0.997, 0.7486, 0.3306], ["Si", 0.2466, 0.497, 0.3325], ["Si", 0.5044, 0.2559, 0.3292], ["Si", 0.7531, 0.0018, 0.3314], ["Si", 0.4952, 0.7485, 0.3319], ["Si", 0.7503, 0.5006, 0.3324], ["Si", 0.125, 0.125, 0.2889], ["Si", 0.375, 0.375, 0.2889], ["Si", 0.125, 0.625, 0.2889], ["Si", 0.375, 0.875, 0.2889], ["Si", 0.625, 0.125, 0.2889], ["Si", 0.875, 0.375, 0.2889], ["Si", 0.625, 0.625, 0.2889], ["Si", 0.875, 0.875, 0.2889], ["Si", 0.0, 0.0, 0.2476], ["Si", 0.25, 0.25, 0.2476], ["Si", 0.0, 0.5, 0.2476], ["Si", 0.25, 0.75, 0.2476], ["Si", 0.5, 0.0, 0.2476], ["Si", 0.75, 0.25, 0.2476], ["Si", 0.5, 0.5, 0.2476], ["Si", 0.75, 0.75, 0.2476], ["Si", 0.125, 0.375, 0.2064], ["Si", 0.375, 0.125, 0.2064], ["Si", 0.125, 0.875, 0.2064], ["Si", 0.375, 0.625, 0.2064], ["Si", 0.625, 0.375, 0.2064], ["Si", 0.875, 0.125, 0.2064], ["Si", 0.625, 0.875, 0.2064], ["Si", 0.875, 0.625, 0.2064], ["Si", 0.0, 0.25, 0.1651], ["Si", 0.25, 0.0, 0.1651], ["Si", 0.0, 0.75, 0.1651], ["Si", 0.25, 0.5, 0.1651], ["Si", 0.5, 0.25, 0.1651], ["Si", 0.75, 0.0, 0.1651], ["Si", 0.5, 0.75, 0.1651], ["Si", 0.75, 0.5, 0.1651], ["Si", 0.125, 0.125, 0.1238], ["Si", 0.375, 0.375, 0.1238], ["Si", 0.125, 0.625, 0.1238], ["Si", 0.375, 0.875, 0.1238], ["Si", 0.625, 0.125, 0.1238], ["Si", 0.875, 0.375, 0.1238], ["Si", 0.625, 0.625, 0.1238], ["Si", 0.875, 0.875, 0.1238], ["Si", 0.0049, 0.9986, 0.0821], ["Si", 0.2494, 0.2482, 0.0813], ["Si", 0.0033, 0.5018, 0.0819], ["Si", 0.2521, 0.747, 0.0816], ["Si", 0.4986, 0.0007, 0.0812], ["Si", 0.7501, 0.2475, 0.084], ["Si", 0.501, 0.4995, 0.0825], ["Si", 0.7478, 0.7515, 0.0829], ["Si", 0.1313, 0.3796, 0.0398], ["Si", 0.3674, 0.1183, 0.039], ["Si", 0.1282, 0.8717, 0.0402], ["Si", 0.3796, 0.6247, 0.0402], ["Si", 0.6211, 0.3657, 0.0437], ["Si", 0.878, 0.1273, 0.0438], ["Si", 0.6246, 0.8742, 0.0409], ["Si", 0.8743, 0.6283, 0.0431], ["Si", 0.9757, 0.2786, 0.0031], ["Si", 0.2673, 0.9702, 0.9935], ["Si", 0.9772, 0.7723, 0.0001], ["Si", 0.283, 0.4777, 0.9974], ["Si", 0.4813, 0.26, 0.9997], ["Si", 0.7723, 0.9847, 0.0027], ["Si", 0.4837, 0.7675, 0.9974], ["Si", 0.7612, 0.4815, 0.0059], ["O", 0.3216, 0.0835, 0.5093], ["Ge", 0.8401, 0.9392, 0.7012], ["Ge", 0.0537, 0.2384, 0.5249], ["Ge", 0.6376, 0.5941, 0.7772], ["O", 0.3517, 0.7087, 0.6924], ["O", 0.006, 0.239, 0.9573], ["O", 0.3129, 0.2661, 0.8247], ["O", 0.6616, 0.2071, 0.7468], ["Al", 0.921, 0.1991, 0.8281], ["Al", 0.8385, 0.4009, 0.4945], ["O", 0.9305, 0.4774, 0.4572], ["O", 0.4654, 0.2918, 0.5151], ["O", 0.8021, 0.584, 0.6826], ["O", 0.548, 0.532, 0.6653], ["O", 0.9476, 0.6714, 0.8731], ["Al", 0.4357, 0.8922, 0.603], ["O", 0.9921, 0.4303, 0.7245], ["O", 0.6577, 0.7197, 0.5431], ["O", 0.1652, 0.0851, 0.8699], ["O", 0.1277, 0.9143, 0.5218], ["O", 0.312, 0.561, 0.6208], ["O", 0.7529, 0.2816, 0.9324], ["O", 0.4579, 0.7288, 0.6097], ["O", 0.8171, 0.0928, 0.6811], ["O", 0.768, 0.6453, 0.8019], ["O", 0.1868, 0.3113, 0.5094], ["Ge", 0.2727, 0.2261, 0.7752], ["O", 0.0746, 0.1748, 0.6964], ["O", 0.614, 0.0805, 0.8874], ["Al", 0.6547, 0.6449, 0.9324], ["O", 0.0292, 0.0039, 0.635], ["O", 0.8839, 0.8877, 0.9964], ["Al", 0.4314, 0.6304, 0.6556], ["O", 0.7327, 0.9383, 0.8195], ["Ge", 0.523, 0.1139, 0.7571], ["O", 0.1728, 0.3857, 0.6599], ["Al", 0.6174, 0.8444, 0.7327], ["O", 0.6458, 0.582, 0.8852], ["O", 0.7376, 0.3413, 0.668], ["O", 0.7229, 0.0405, 0.9623], ["O", 0.9659, 0.8225, 0.8097], ["O", 0.8721, 0.5767, 0.54], ["O", 0.5835, 0.6944, 0.7408], ["O", 0.7672, 0.2939, 0.46], ["O", 0.5146, 0.9665, 0.7379], ["O", 0.7557, 0.1792, 0.8196], ["Ge", 0.4349, 0.9614, 0.4957], ["Ge", 0.9097, 0.7703, 0.9136], ["O", 0.3149, 0.7226, 0.5413], ["O", 0.9855, 0.9237, 0.448], ["O", 0.0052, 0.1191, 0.4942], ["Ge", 0.1895, 0.2377, 0.8581], ["O", 0.9339, 0.9158, 0.893], ["O", 0.8771, 0.3901, 0.9988], ["O", 0.625, 0.6245, 0.416], ["O", 0.7668, 0.7578, 0.9335], ["Al", 0.0274, 0.3956, 0.7816], ["O", 0.0782, 0.6687, 0.5155], ["Al", 0.866, 0.939, 0.7875], ["O", 0.1837, 0.8067, 0.6382], ["O", 0.1675, 0.8594, 0.8667], ["O", 0.1748, 0.3455, 0.7546], ["O", 0.006, 0.5316, 0.8129], ["Ge", 0.9038, 0.2869, 0.9177], ["Ge", 0.6982, 0.4906, 0.6557], ["O", 0.6913, 0.4599, 0.5166], ["Ge", 0.0235, 0.5324, 0.8679], ["Ge", 0.554, 0.4953, 0.8549], ["Al", 0.7119, 0.8424, 0.5126], ["Al", 0.1098, 0.3315, 0.7043], ["Al", 0.3281, 0.252, 0.4956], ["O", 0.7323, 0.7912, 0.4614], ["O", 0.1205, 0.1464, 0.5667], ["O", 0.9297, 0.3329, 0.5317], ["Al", 0.1974, 0.7665, 0.5088], ["O", 0.5253, 0.7116, 0.9554], ["O", 0.2089, 0.9942, 0.9497], ["O", 0.5125, 0.5762, 0.811], ["O", 0.6957, 0.5324, 0.9673], ["O", 0.8485, 0.9106, 0.5242], ["O", 0.4044, 0.929, 0.6566], ["Al", 0.9222, 0.6703, 0.7958], ["O", 0.5835, 0.95, 0.5117], ["O", 0.4861, 0.523, 0.5535], ["O", 0.3257, 0.2623, 0.4428], ["O", 0.379, 0.8718, 0.9902], ["O", 0.9663, 0.6716, 0.7448], ["O", 0.0594, 0.6129, 0.666], ["Al", 0.7004, 0.2087, 0.6924], ["Ge", 0.3864, 0.6256, 0.5738], ["Ge", 0.2785, 0.8447, 0.6802], ["O", 0.4285, 0.4585, 0.887], ["O", 0.2176, 0.3147, 0.9035], ["O", 0.9662, 0.0434, 0.8175], ["Ge", 0.2664, 0.969, 0.8944], ["O", 0.9768, 0.7655, 0.5918], ["O", 0.4018, 0.2133, 0.7441], ["Ge", 0.0258, 0.8438, 0.6351], ["O", 0.5727, 0.9728, 0.606], ["O", 0.1354, 0.1142, 0.4204], ["O", 0.4832, 0.4907, 0.4627], ["O", 0.5641, 0.1393, 0.6771], ["Ge", 0.7135, 0.3213, 0.7903], ["O", 0.3833, 0.3696, 0.9908], ["O", 0.3155, 0.9547, 0.5776], ["O", 0.4263, 0.9827, 0.4429], ["O", 0.6203, 0.1258, 0.4253], ["O", 0.1825, 0.5478, 0.871], ["O", 0.2505, 0.526, 0.9521], ["O", 0.8832, 0.3179, 0.788], ["O", 0.1134, 0.6207, 0.4249], ["Ge", 0.9724, 0.1552, 0.6454], ["O", 0.9136, 0.8228, 0.6733], ["Ge", 0.0291, 0.9248, 0.8498], ["O", 0.5203, 0.0982, 0.8096], ["Ge", 0.5644, 0.9935, 0.6581], ["O", 0.1961, 0.9272, 0.7135], ["Al", 0.6565, 0.153, 0.9316], ["O", 0.7224, 0.5183, 0.6038], ["O", 0.5267, 0.2, 0.959], ["O", 0.6779, 0.4466, 0.7574], ["Ge", 0.1529, 0.5213, 0.6343], ["Ge", 0.9475, 0.5785, 0.704], ["O", 0.0678, 0.2939, 0.8267], ["O", 0.667, 0.8874, 0.6812], ["O", 0.0881, 0.5218, 0.5864], ["O", 0.2589, 0.7791, 0.4598], ["Al", 0.9738, 0.9642, 0.4998], ["Al", 0.5282, 0.4327, 0.5105], ["O", 0.9299, 0.1852, 0.88], ["Ge", 0.2122, 0.0298, 0.5481], ["Ge", 0.2788, 0.4641, 0.9031], ["Al", 0.1036, 0.0455, 0.73], ["O", 0.9532, 0.9916, 0.7396], ["O", 0.9524, 0.4361, 0.9023], ["O", 0.1784, 0.1007, 0.7727], ["O", 0.6325, 0.365, 0.8357], ["Ge", 0.0053, 0.6378, 0.5604], ["O", 0.0138, 0.7315, 0.9543], ["Ge", 0.6537, 0.0627, 0.8381], ["Ge", 0.7174, 0.5782, 0.5553], ["O", 0.7698, 0.8801, 0.7463]]}, "definitions": "The barrier for holes is the channel's valence edge less the insulator's, and that for electrons is the insulator's conduction edge less the channel's. By our own rule, the glass's valence edge passes over one filled level for every 20 anions, which in oxides usually puts it 0.2 to 0.7 eV under the highest, and with nitrogen can put it further. Its conduction edge passes over up to as many empty levels that are spread over fewer than ten atoms.", "notes_on_the_results": {"why_null": "Most of this design's stacks have no gap, so charge can cross their interfaces and pin the line-up. The mean barriers are left null, as are those of each stack with no gap."}, "run_times": ["r²SCAN and HSE06 on the channel's crystal in our DFT code (8 atoms): 26 s on 16 vCPUs (Intel Xeon).", "melt, quench and vibrations of the glass with PET-MAD, 6 runs (112 atoms): 2,410 to 2,509 s each on 4 vCPUs (AMD EPYC).", "r²SCAN relaxation of the glass in our DFT code, 6 runs (112 atoms): 117 to 485 s each on 16 vCPUs (AMD EPYC, Intel Xeon).", "levels of the glass in our DFT code, once with HSE06 and twice with dielectric-dependent PBE0, 6 runs (112 atoms): 287 to 1,444 s each on 16 vCPUs (AMD EPYC, Intel Xeon).", "melt and quench of the insulator on the channel with PET-MAD, 10 runs (230 atoms): 515 to 1,377 s each on 16 vCPUs (AMD EPYC, Intel Xeon).", "r²SCAN relaxation of the stack in our DFT code, 10 runs (230 atoms): 91 to 261 s each on 16 vCPUs (AMD EPYC, Intel Xeon)."]}